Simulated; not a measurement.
{"title": "CH₃Cl(g) → CH₃* + Cl*, at two neighbouring atoms of a step's edge (bare C and bare C) on otherwise H-covered 4H-SiC(0001) with bilayer steps", "sort": "dissociative adsorption", "process": "epitaxy on 4H-SiC from the vapour, or its doping, pretreatment or contamination", "equation": "CH₃Cl(g) → CH₃* + Cl*", "surface": "H-covered 4H-SiC(0001) with bilayer steps: the face that ends in Si, with a strip of the top bilayer, four zigzag chains wide, that runs along ⟨11-20⟩ and repeats every eight. The slab is two atomic layers thinner between the strips. The site is at the edge that ends in atoms with one dangling bond each. At the other edge, a top atom of Si is bonded to the lower terrace, and one of C bears two H. The terraces are far narrower than an off-axis wafer's, and only one of the polytype's two sorts of bilayer is on top. Each dangling bond bears H, except at the reacting site. The site is two neighbouring atoms of a step's edge (C and C), which are bare. What it costs to uncover a site isn't counted. In the equation, * marks a group on the surface.", "molecules": ["chloromethane"], "series": [{"series": "dissociative adsorption, as the face changes (reaction: CH₃Cl(g) → CH₃* + Cl*; crystal: 4H-SiC; cover of the other sites: H)", "what_changes": "the face", "here": "(0001) with bilayer steps, at two neighbouring atoms of a step's edge (bare C and bare C)"}, {"series": "dissociative adsorption, as the reaction changes (crystal: 4H-SiC; face: (0001) with bilayer steps; cover of the other sites: H; at two neighbouring atoms of a step's edge (bare C and bare C))", "what_changes": "the reaction", "here": "CH₃Cl(g) → CH₃* + Cl*"}, {"series": "dissociative adsorption, as the site changes (reaction: CH₃Cl(g) → CH₃* + Cl*; crystal: 4H-SiC; face: (0001) with bilayer steps; cover of the other sites: H)", "what_changes": "the site", "here": "at two neighbouring atoms of a step's edge (bare C and bare C)"}], "method": {"slab": "The slab has 6 atomic layers, and was built at the bulk's r²SCAN+rVV10 lattice constants. Its lowest two layers are held, as is the underside's ending of H. The top's reconstruction and cover were chosen, and weren't tested against others. For this record DFT relaxed all but the 96 held atoms of the slab's 222 (Si₈₀C₈₀H₆₂), in a periodic cell of 12.30 by 21.30 Å at 90° (2.62 nm²) that is 22.5 Å high.", "dft": "Plane-wave PAW DFT in our DFT code, with a cutoff of 510 eV (around which the plane waves fade out), the single k-point (0.25, 0.25), Gaussian smearing of 0.02 eV and a dipole correction. Each gas is one molecule in a box, at the same cutoff. Structures were converged on r²SCAN+rVV10's own forces, to 0.03 eV/Å unless a doubt says otherwise, by our optimiser, in which a learned potential only chooses the next point. Each energy is then a single point with a search for lower electronic states, magnetic ones included. The values in HSE06-D3(BJ), rev-vdW-DF2 and RPBE are such single points on r²SCAN+rVV10's structures, and not those methods' own minima or saddles. RPBE has no dispersion term, so can put a state that dispersion binds, as it does a large adsorbed molecule, far too high.", "search": "Paths were searched with the potential PET-MAD (PET-MAD-S 1.6, learned from r²SCAN without spin), with D3(BJ) added. From 2 choices of reacting atoms it relaxed 284 poses with the bonds half made, tried to climb from 3 of them to saddles, and drove the bonds from 30 other starts, and found 30 paths, repeats included. One of the lowest paths was then tried in DFT. Each saddle has a negative curvature in DFT, and was followed down on both sides. A lower path, or another reaction altogether, may exist. Any barrier between the gas and the path's start wasn't searched for in DFT.", "zero_point_terms": "They are harmonic, from the vibrations of 15 atoms at and around the reacting bonds, with all the others held. Each is for r²SCAN+rVV10's own states, and needn't suit a method whose value is between others.", "warnings": "The optimiser's points go through the program's interface for dynamics, which can warn of a trajectory's energy whenever the search jumps to an unrelated structure. A real change of electronic state at a given structure shows against its single point, and is then listed as a doubt."}, "known_errors": ["This sort of step missed our check against measurements. Against 3 measured activation energies of hydrides' and HCl's sticking on Si(001) and Ge(001), with zero-point terms added and the lowest of our mechanisms for each, r²SCAN+rVV10 was off by 0.33 eV on average (98% of their mean size), and too low in each. On the same structures the error was 0.26 eV (77%) in HSE06-D3(BJ), 0.21 eV (62%) in rev-vdW-DF2, 0.19 eV (57%) in RPBE. An apparent activation energy of sticking is only a rough measure of the saddle's energy from the gas.", "In 94 random steps of this kind, a second search with two to four times the tries found a path more than 0.1 eV lower, or one with no barrier, in 6, where barriers averaged 1.0 eV. Six slower ones hadn't ended, and neither search can find a mechanism that wasn't among its routes.", "On our structures, mostly of non-metals, VASP's single points repeated 133 of r²SCAN+rVV10's barriers to 0.008 eV on average (1% of their mean size), and 159 reaction energies to 0.012 eV (1%). A finer k-mesh moved such values by under 0.01 eV on average (under 1%), and by 0.17 eV at most.", "Energies are electronic ones, extrapolated to no smearing, with no zero-point, thermal or entropy terms and no spin–orbit coupling. They hold for this slab and coverage, and the slab's size wasn't varied for this case."], "doubts": ["Some of these results are doubtful; see the notes after them."], "reacting_bonds": {"site_and_mechanism": "CH₃ goes to a surface C atom and Cl to the other", "bonds_to_form": ["C223–C31", "Cl224–C30"], "bonds_to_break": ["C223–Cl224"]}, "outcome": "One saddle was found on the path.", "values": [{"quantity": "barrier", "definition": "The energy of the saddle less that of the adsorbed complex. The path itself starts 0.83 eV above the latter, and no barrier between those two was calculated.", "eV": null}, {"quantity": "saddle's energy from the gas", "definition": "The energy of the saddle less that of the reactants apart. It's negative where the saddle lies below the gas's level.", "eV": null}, {"quantity": "reverse barrier", "definition": "The energy of the saddle less that of the path's end.", "eV": null}, {"quantity": "largest rise", "definition": "Each method's own largest rise from one state to a later one, between the reactants and the products, among the states that it calculated. In r²SCAN+rVV10 it's from the adsorbed complex to the saddle.", "eV": null}, {"quantity": "adsorption energy", "definition": "The energy of the adsorbed complex less that of the reactants apart. It's negative where the gas binds, before it reacts. Only places near the reacting sites were searched.", "eV": {"r²SCAN+rVV10": -0.26, "HSE06-D3(BJ)": -0.32, "rev-vdW-DF2": -0.27, "RPBE": 0.14}, "agreement": "The slab's 3 methods with dispersion agree on the sign, and span 0.06 eV, or 23% of r²SCAN+rVV10's value. RPBE, without dispersion, has the opposite sign to r²SCAN+rVV10.", "zero_point_term_to_add_eV": {"r²SCAN+rVV10": 0.02}}, {"quantity": "reaction energy", "definition": "The energy of the path's end less that of the reactants apart. It's negative where the step releases energy. The product is the minimum in which this path ends, and may not be the lowest.", "eV": {"r²SCAN+rVV10": -2.64, "HSE06-D3(BJ)": -2.99, "rev-vdW-DF2": -2.83, "RPBE": -1.74}, "agreement": "The slab's 3 methods with dispersion agree on the sign, and span 0.35 eV, or 13% of r²SCAN+rVV10's value. RPBE, without dispersion, has the same sign as r²SCAN+rVV10.", "zero_point_term_to_add_eV": {"r²SCAN+rVV10": 0.11}}], "notes": ["No rate is given, since the barrier or the vibrations that were calculated don't support one.", "RPBE's values are less sure, since the program warned of the adsorbed complex (changed order)."], "states": {"about": "All of these are r²SCAN+rVV10's, unless a key names another method. An atom's number is its place in the cell, and a bonded neighbour is any atom within about 1.3 times the sum of the covalent radii, which at a saddle can be a mere contact. Energies count from the surface before the step, with any arriving gas far away. An imaginary wavenumber is from DFT's curvature along a direction that the optimiser's model gave, so its size is a lower limit. Stiff vibrations are the harmonic ones above 1300 cm⁻¹, of the atoms around the reacting bonds alone. Bader's charges are left out where their basins were doubtful, and on a slab with covalent bonds between like atoms, where their signs can mislead. Löwdin's are on another scale, and are too positive by the electrons that their orbitals miss, as their mean shows. Atoms' moments are Hirshfeld's. A slab's gap and edges are those of the whole thin slab at its k-points, surface states and underside included, so they aren't the material's own. Those points omit Γ, so they can overstate even the slab's gap, and serve only to compare states. Where a molecule has no bound empty level, its LUMO is a state of its box. The dipole is the whole cell's, and is positive where its positive end is on top.", "in_order": [{"state": "the surface before the step", "is": "a minimum", "stiff_vibrations_per_cm": [2179, 2180, 2191], "bonded_neighbours_Å": {"C30": "Si15 1.84, Si14 1.85, Si46 1.85", "C31": "Si15 1.84, Si16 1.85, Si47 1.85"}, "loewdin_charges_e": {"C30": -0.78, "C31": -0.78, "mean of all atoms": 0.04}, "moments_muB": {"cell": 2.0, "C31": 0.61, "C30": 0.61, "Si15": 0.11}, "gap_eV": {"r²SCAN+rVV10": 1.62, "HSE06-D3(BJ)": 2.3}, "band_edges_from_the_vacuum_eV": {"r²SCAN+rVV10": {"highest_filled": -5.94, "lowest_empty": -4.33}, "HSE06-D3(BJ)": {"highest_filled": -6.32, "lowest_empty": -4.02}}, "dipole_e_Å": -2.42}, {"state": "the arriving gas", "is": "a molecule of CH₃Cl", "lengths_Å": {"C223–Cl224": 1.78}, "stiff_vibrations_per_cm": [1375, 1478, 1480, 3068, 3167, 3170], "bonded_neighbours_Å": {"C223": "H225 1.09, H227 1.09, H226 1.09, Cl224 1.78", "Cl224": "C223 1.78"}, "loewdin_charges_e": {"C223": -0.39, "Cl224": -0.08, "mean of all atoms": 0.04}, "homo_lumo_gap_eV": {"r²SCAN+rVV10": 7.02, "HSE06-D3(BJ)": 7.53}}, {"state": "the adsorbed complex", "is": "a minimum off the path, the lowest that was found with the gas whole, which may lie at another site", "energy_eV": -0.26, "lengths_Å": {"C223–Cl224": 1.79, "Cl224–Si15": 3.79, "Cl224–C30": 3.43}, "bonded_neighbours_Å": {"Si15": "H207 1.49, C30 1.84, C31 1.84, C27 1.92", "C30": "Si15 1.84, Si14 1.84, Si46 1.84", "C223": "H226 1.09, H225 1.09, H227 1.09, Cl224 1.79", "Cl224": "C223 1.79"}, "loewdin_charges_e": {"Si15": 0.96, "C30": -0.77, "C223": -0.39, "Cl224": -0.06, "mean of all atoms": 0.04}, "moments_muB": {"cell": 2.0, "C31": 0.6, "C30": 0.6}, "gap_eV": {"r²SCAN+rVV10": 1.56, "HSE06-D3(BJ)": 2.24}, "dipole_e_Å": -2.35}, {"state": "the path's start", "is": "a minimum", "energy_eV": 0.57, "lengths_Å": {"C223–C31": 3.24, "Cl224–C30": 1.92, "C223–Cl224": 1.82}}, {"state": "the saddle", "is": "a saddle", "energy_eV": 1.06, "lengths_Å": {"C223–C31": 3.32, "Cl224–C30": 1.84, "C223–Cl224": 2.26}, "angles_deg": {"Cl224–C223–C31": 79, "C223–Cl224–C30": 118}, "imaginary_wavenumber_per_cm": 512, "stiff_vibrations_per_cm": [1393, 1421, 2143, 2155, 2192, 3054, 3234, 3279], "bonded_neighbours_Å": {"C30": "Cl224 1.84, Si14 1.90, Si15 1.91, Si46 1.93", "C31": "Si15 1.81, Si47 1.82, Si16 1.82", "C223": "H225 1.08, H227 1.08, H226 1.08", "Cl224": "C30 1.84"}, "loewdin_charges_e": {"C30": -0.7, "C31": -1.0, "C223": -0.37, "Cl224": 0.19, "mean of all atoms": 0.04}, "moments_muB": {"cell": 0.0, "C223": -0.28, "C31": 0.22}, "gap_eV": {"r²SCAN+rVV10": 0.21, "HSE06-D3(BJ)": 0.58}, "dipole_e_Å": -2.12}, {"state": "the path's end", "is": "a minimum", "energy_eV": -2.64, "lengths_Å": {"C223–C31": 1.57, "Cl224–C30": 1.84, "C223–Cl224": 3.29}, "bonded_neighbours_Å": {"C30": "Cl224 1.84, Si14 1.88, Si15 1.89, Si46 1.91", "C31": "C223 1.57, Si15 1.88, Si16 1.88, Si47 1.92", "C223": "H227 1.08, H226 1.09, H225 1.09, C31 1.57", "Cl224": "C30 1.84"}, "loewdin_charges_e": {"C30": -0.71, "C31": -0.73, "C223": -0.43, "Cl224": -0.04, "mean of all atoms": 0.04}, "gap_eV": {"r²SCAN+rVV10": 3.35, "HSE06-D3(BJ)": 3.97}, "dipole_e_Å": -2.43}]}, "structures": {"about": "Positions in Å of the reacting groups and the atoms that hold them, with the vacuum along +z. The slab is periodic in its plane, so two bonded atoms may be printed a cell apart. The minima and saddles are r²SCAN+rVV10's.", "the path's start": "Si14 3.04 8.70 12.78; Si15 6.27 8.73 12.74; Si16 9.18 8.82 12.74; C30 4.63 9.56 12.16; C31 7.68 9.64 12.12; Si46 4.63 9.78 10.23; Si47 7.69 9.74 10.31; C223 6.02 11.57 14.12; Cl224 4.52 11.20 13.16; H225 5.90 11.09 15.08; H226 6.86 11.18 13.52; H227 5.99 12.65 14.17", "the saddle": "Si14 3.05 8.71 12.78; Si15 6.23 8.72 12.75; Si16 9.20 8.81 12.75; C30 4.62 9.59 12.17; C31 7.68 9.57 12.10; Si46 4.62 9.77 10.24; Si47 7.69 9.75 10.28; C223 6.44 11.75 14.27; Cl224 4.57 11.14 13.16; H225 6.26 11.21 15.18; H226 7.23 11.42 13.61; H227 6.13 12.79 14.23", "the path's end": "Si14 3.05 8.70 12.77; Si15 6.18 8.70 12.77; Si16 9.24 8.70 12.75; C30 4.61 9.56 12.16; C31 7.70 9.65 12.22; Si46 4.61 9.76 10.26; Si47 7.69 9.77 10.30; C223 7.82 10.91 13.14; Cl224 4.54 11.10 13.16; H225 7.49 10.66 14.15; H226 8.85 11.26 13.22; H227 7.23 11.75 12.80"}, "notes_on_the_results": {"doubts": ["The path's start lies 0.83 eV above the adsorbed complex. No path up to it was converged, so a higher saddle may lie there. Or a much easier way may start from that complex.", "The total spin changes between the reactants apart and the path's start. The crossing between the spin states wasn't calculated, and may lie higher or slow the step."]}, "run_times": ["relaxations with the learned potential PET-MAD and D3(BJ) (222 atoms): 36 s on 8 vCPUs (Intel Xeon).", "r²SCAN+rVV10 relaxation in our DFT code, with the learned potential PET-MAD choosing the steps, 9 runs (222 to 227 atoms): 77 to 563 s each on 16 vCPUs (AMD EPYC, Intel Xeon).", "r²SCAN+rVV10 single point in our DFT code, with a search for lower electronic states, 12 runs (222 to 227 atoms): 179 to 753 s each on 16 vCPUs (AMD EPYC, Intel Xeon).", "search for the step's paths with the learned potential PET-MAD and D3(BJ), 2 runs (227 atoms): 3,918 to 4,835 s each on 16 vCPUs (Intel Xeon).", "r²SCAN+rVV10 relaxation of a molecule in our DFT code, with the learned potential PET-MAD choosing the steps (5 atoms): 29 s on 8 vCPUs (Intel Xeon).", "r²SCAN+rVV10 single point of a molecule in our DFT code, with a search for lower electronic states (5 atoms): 42 s on 8 vCPUs (Intel Xeon).", "r²SCAN+rVV10 search for saddles and their ends in our DFT code, with the learned potential PET-MAD choosing the steps, 2 runs (227 atoms): 36,573 to 55,260 s each on 16 vCPUs (Intel Xeon).", "search for the lowest product with the learned potential PET-MAD and D3(BJ) (227 atoms): 529 s on 16 vCPUs (AMD EPYC).", "rev-vdW-DF2 single point of a molecule in our DFT code, with a search for lower electronic states (5 atoms): 24 s on 8 vCPUs (AMD EPYC 9755).", "RPBE single point of a molecule in our DFT code, with a search for lower electronic states (5 atoms): 28 s on 8 vCPUs (AMD EPYC 9755).", "HSE06-D3(BJ) single point of a molecule in our DFT code, with a search for lower electronic states (5 atoms): 18 s on 8 vCPUs (AMD EPYC 9755).", "ωB97M-V single point of a molecule in our DFT code, with a search for lower electronic states (5 atoms): 57 s on 8 vCPUs (Intel Xeon).", "rev-vdW-DF2 single point in our DFT code, with a search for lower electronic states, 3 runs (222 to 227 atoms): 149 to 278 s each on 16 vCPUs (AMD EPYC, Intel Xeon).", "RPBE single point in our DFT code, with a search for lower electronic states, 3 runs (222 to 227 atoms): 114 to 178 s each on 16 vCPUs (AMD EPYC, Intel Xeon).", "HSE06-D3(BJ) single point in our DFT code, with a search for lower electronic states (222 atoms): 53 s on one H200.", "ωB97M-V single point in our DFT code, with a search for lower electronic states (222 atoms): 100 s on one H200.", "HSE06-D3(BJ) single point in our DFT code, with a search for lower electronic states (227 atoms): 1,444 s on 16 vCPUs (Intel Xeon).", "a run of our DFT code that needed more memory (227 atoms): 2,777 s on 16 vCPUs (Intel Xeon).", "ωB97M-V single point in our DFT code, with a search for lower electronic states (227 atoms): 3,777 s on 32 vCPUs (AMD EPYC 9755).", "r²SCAN+rVV10 force constants by finite differences in our DFT code, 6 runs (222 to 227 atoms): 1,252 to 9,352 s each on 16 vCPUs (AMD EPYC, Intel Xeon, Intel Xeon 6975P-C, Intel Xeon Platinum 8488C).", "r²SCAN+rVV10 force constants by finite differences in our DFT code (5 atoms): 126 s on 8 vCPUs (AMD EPYC 9755).", "HSE06-D3(BJ) single point in our DFT code, with a search for lower electronic states (227 atoms): 26 s on one H100.", "ωB97M-V single point in our DFT code, with a search for lower electronic states (227 atoms): 107 s on one H100.", "rev-vdW-DF2 single points on 3 structures in our DFT code, with a search for lower electronic states (227 atoms): 1,416 s on 16 vCPUs (Intel Xeon).", "RPBE single points on 3 structures in our DFT code, with a search for lower electronic states (227 atoms): 924 s on 16 vCPUs (Intel Xeon 6975P-C).", "HSE06-D3(BJ) single points on 3 structures in our DFT code, with a search for lower electronic states (227 atoms): 106 s on one H100."]}